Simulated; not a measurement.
{"formula": "Rh2IrGa3", "space_group": "P4/mmm", "property": "relaxed structure and formation energy", "method": {"name": "r²SCAN", "program": "our DFT code", "known_error": "On alloys and other crystals with few anions or none in our tests, it missed measured formation enthalpies by 0.05 eV per atom and volumes by 1.5% on average. Its competing phases and elements may have used any of our builds. Put on one zero, their energies agreed within 0.13 meV per atom in nine of ten, but about one magnetic run in fifty ended in another state."}, "notes": ["A learned potential took the relaxation's first steps, and DFT finished it. No distortion of lower symmetry was looked for, except any that an order of spins or orbitals brings, so the crystal may be unstable against one.", "The values with spin–orbit coupling rest on a further run, with no atom moved. All the others leave it out. In our tests on six compounds, our DFT code and VASP differed by 0.01 eV per atom on average in the coupling's effect on the formation energy.", "The hull is built from a list of measured and predicted phases of these elements, in the same method. Most of those were relaxed by a learned potential and then loosely by DFT, which in a few left the potential's cell as it was.", "In our tests the cohesive energies of 22 transition metals missed by 0.4 eV per atom on average, and a compound carries its elements' errors in proportion.", "The states at the Fermi level are averaged over about 0.1 eV.", "A label such as Ga1 counts that element's sites, in the structure's order.", "The formation energy is relative to fcc Rh, fcc Ir and α-Ga.", "Our list of phases has no other structure of this formula, so none was compared."], "structure": {"cell": {"a": 3.01, "c": 9.039}, "sites": [["Rh", "2g", 0, 0, 0.3342], ["Ir", "1a", 0, 0, 0], ["Ga", "1d", 0.5, 0.5, 0.5], ["Ga", "2h", 0.5, 0.5, 0.1695]], "relaxed_in": "r²SCAN", "before_relaxation": {"source": "a calculated one from the Alexandria database", "space_group": "P4/mmm", "cell": {"a": 3.041, "c": 9.151}, "sites": [["Rh", "2g", 0, 0, 0.334], ["Ir", "1a", 0, 0, 0], ["Ga", "1d", 0.5, 0.5, 0.5], ["Ga", "2h", 0.5, 0.5, 0.1691]]}}, "values": {"formation_energy_eV_per_atom": -0.631, "energy_above_hull_meV_per_atom": 2, "cohesive_energy_eV_per_atom": 5.05, "band_gap_eV": 0.0, "states_at_fermi_level_per_eV_per_atom": 0.3, "unenhanced_sommerfeld_coefficient_mJ_per_K2_per_mol_of_atoms": 0.7, "density_g_per_cm3": 12.31, "volume_Å3_per_atom": 13.65, "magnetic_order": "none", "formation_energy_with_spin_orbit_eV_per_atom": -0.62, "band_gap_with_spin_orbit_eV": 0.0, "states_at_fermi_level_with_spin_orbit_per_eV_per_atom": 0.29, "dimensions_of_bonding": 3, "is_polar": false, "nearest_neighbours_Å": {"Rh–Ga": 2.6, "Ir–Ga": 2.62}, "neighbours": {"Rh": "8 Ga at 2.60 Å, 5 Rh (1 at 3.00 and 4 at 3.01 Å) and 1 Ir at 3.02 Å", "Ir": "8 Ga at 2.62 Å, 4 Ir at 3.01 Å and 2 Rh at 3.02 Å", "Ga1": "8 Rh at 2.60 Å and 6 Ga (2 at 2.99 and 4 at 3.01 Å)", "Ga2": "4 Rh at 2.60 Å, 4 Ir at 2.62 Å and 6 Ga (1 at 2.99, 4 at 3.01 and 1 at 3.06 Å)"}, "lowest_mixture_of_other_formulas": [{"formula": "RhIrGa2", "space_group": "Fm-3m", "share_of_atoms": 0.667, "formation_energy_eV_per_atom": -0.586, "structure_is_from": "the Materials Project"}, {"formula": "RhGa", "space_group": "Pm-3m", "share_of_atoms": 0.333, "formation_energy_eV_per_atom": -0.727, "structure_is_from": "the Materials Project"}], "energy_above_that_mixture_meV_per_atom": 2}, "notes_on_the_results": {"notes": ["The relaxed crystal is itself among the listed phases, one from Alexandria.", "No lower state came from starting with parallel spins.", "Its electrons could fill whole bands, but these overlap the next by at least 1.11 eV."]}, "run_times": {"relaxation_and_ground_state": ["The learned potential PET-MAD, first guess at the structure, which DFT may not use (6 atoms): 13 s on 4 vCPUs (Intel Xeon).", "Our DFT code, r²SCAN single point, 5 runs (6 atoms): from 6 s (384 k-points, light settings) to 10 s (1,024 k-points) on 4 vCPUs (AMD EPYC), summing to 43 s.", "Our DFT code, r²SCAN relaxation (6 atoms, 432 k-points, 5 steps): 12 s on 4 vCPUs (AMD EPYC).", "Our DFT code, r²SCAN relaxation (6 atoms, 1,024 k-points, 4 steps): 8 s on 16 vCPUs (AMD EPYC).", "Our DFT code, r²SCAN single point with band energies (6 atoms, 486 k-points, bands at 247 k-points): 15 s on 4 vCPUs (AMD EPYC).", "Our DFT code, r²SCAN single point with density of states (6 atoms, 288 k-points, 2,304-point k-mesh for the density of states): 13 s on 4 vCPUs (AMD EPYC).", "Our DFT code, r²SCAN+SOC single point with density of states (6 atoms, 288 k-points, 2,304-point k-mesh for the density of states): 14 s on 16 vCPUs (AMD EPYC).", "Together these used 12 vCPU-minutes."]}}